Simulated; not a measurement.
{"material": "amorphous SiO₂/largely crystalline HfO₂ with an oxide layer of 75% Mg and 25% La", "family": "dipole layers between amorphous silica and largely crystalline hafnia", "design": {"dopant": "La", "codopant": "Mg", "share": 75}, "added_cations_1e14_per_cm2": {"La": 1.81, "Mg": 5.44}, "method": "Learned potentials made this structure. NEP89 quenched the two films, and PET-MAD relaxed them, and then, with every mass set to 25 u, melted the middle of the stack at 5000 K, held it at 3200 K for 4.5 ps, cooled it to 1400 K in 9 ps and then to 100 K, and relaxed it. r²SCAN at 500 eV (PAW, Γ point, dipole correction) then relaxed it for up to 12 steps, towards 0.12 eV/Å. Atoms tagged 0 stayed where the potentials put them, and those tagged 2 moved as one body. The undoped stacks' and crystalline oxides' values were calculated beforehand in the DFT code, with the same PAW files. A threshold shift is the vacuum step of a blank, which is the same stack with a layer of HfO₂, less this stack's.", "check_against_measurements": "This method missed its check: for six elements, differences between mean shifts were 0.32 V off, where 0.25 was allowed and predicting no change gives 0.44. That supports a large change's direction, and not its size. The other quantities are unchecked.", "limits": "There is no silicon channel, gate metal or fixed charge, and the layer was put at the interface by hand. The potentials have no explicit long-range electrostatics. PET-MAD's energies favour large dipoles more than r²SCAN's do, so it probably exaggerates differences between layers. The slab's free faces can set its gap. The melt's height is fixed by an assumed volume for each oxide, which the added thickness mostly repeats.", "note": "This is one small glass. Its step scatters from glass to glass by 0.6 to 1.2 V, depending on the layer, so only the mean of many is a prediction. A state's shares are as the DFT code divides it among the atoms, and another division would give other shares.", "zero_of_the_shifts": "The blank only adds HfO₂ to HfO₂, which should shift nothing, yet its vacuum step lies 0.26 ± 0.05 V from that of the stack with no layer, for an unknown cause. So the zero of these shifts is unsure by about that much, and those from the blank were mostly more negative than the measured ones.", "threshold_shift_of_all_cells_V": {"mean": -0.414, "standard_error": 0.083, "cells": 127, "mean_from_the_stack_with_no_layer": -0.152}, "r2SCAN": {"vacuum_step_hafnia_less_silica_eV": -1.377, "slab_gap_eV": 4.161, "highest_filled_state_shares": {"Si": 0.0, "O": 0.93, "Hf": 0.03, "Mg": 0.01, "La": 0.02}, "lowest_empty_state_shares": {"Si": 0.0, "O": 0.4, "Hf": 0.6, "Mg": 0.0, "La": 0.0}, "threshold_shift_V": -0.476, "largest_force_left_eV_per_angstrom": 0.882, "dopants": {"La": {"effective_coordination_number": 5.42, "oxygen_bond_angstrom": 2.457, "share_of_its_oxygens_on_Si": 0.67, "share_of_its_oxygens_on_Hf": 0.5}, "Mg": {"effective_coordination_number": 4.15, "oxygen_bond_angstrom": 2.027, "share_of_its_oxygens_on_Si": 0.35, "share_of_its_oxygens_on_Hf": 0.61}}, "Si_O_Si_bridges": 45, "oxygens_on_one_Si": 7, "O_O_bonds": 0}, "structure_from_the_learned_potentials": {"cell_angstrom": [10.5, 10.5, 28.0], "elements": "Si Si Si O O O O O Si O O O O O O O O O Si O Si O O O Si O O O O O Si O Si O O Si Si O Si Si Si O O O Si O O O Si O O Si O Si Si O O O O O O O O Si O O O Si Si O Si Si Hf O O Hf Hf O Hf O O O O O O Hf O Hf O Hf Hf O O Hf Hf O O O O Hf O O Hf O O O O Hf Hf Hf O Hf O O O O O Hf O O O O O Hf O Hf Hf O Hf O O O Hf O Hf O O O O O Hf O O O Mg O O La Mg O Mg O O Mg O O Mg La Mg O O", "tags": "10100011001001011011010010101011010110001111011001101101000110010101100012212221222112122222121212221112112111221111212111212122111122222121112111111111111111111", "positions_angstrom": [[6.324, 9.237, 10.46], [5.356, 6.507, 5.789], [5.625, 1.434, 9.054], [4.18, 5.397, 5.628], [1.628, 4.806, 5.556], [1.114, 8.47, 7.723], [6.288, 0.03, 9.464], [5.735, 1.552, 12.865], [8.049, 5.33, 6.001], [6.78, 2.412, 8.454], [0.39, 0.924, 12.651], [6.089, 2.103, 5.937], [2.906, 4.525, 7.852], [3.109, 1.251, 12.215], [0.042, 10.028, 5.924], [7.893, 3.655, 11.601], [4.838, 6.204, 12.692], [6.75, 5.894, 5.195], [2.958, 5.579, 9.051], [7.731, 8.614, 10.796], [1.043, 8.726, 6.131], [5.371, 8.104, 9.748], [2.514, 9.02, 5.571], [9.442, 9.755, 8.257], [0.002, 1.697, 9.484], [4.476, 9.098, 7.475], [5.696, 9.717, 11.918], [7.927, 3.803, 6.509], [2.042, 8.609, 12.78], [8.487, 1.21, 6.706], [9.033, 4.025, 10.585], [1.353, 1.942, 10.364], [0.017, 8.71, 8.881], [0.286, 6.955, 11.754], [3.513, 2.834, 5.915], [1.538, 1.9, 11.996], [9.493, 0.262, 12.042], [0.571, 7.324, 5.47], [4.574, 1.642, 6.288], [4.758, 7.742, 8.309], [4.531, 2.03, 11.896], [9.581, 0.697, 10.464], [9.858, 9.192, 12.379], [2.443, 5.599, 12.149], [0.358, 5.767, 5.909], [9.574, 2.998, 9.443], [0.866, 9.069, 10.254], [5.62, 6.753, 7.371], [9.351, 6.058, 8.435], [1.528, 5.604, 9.794], [8.617, 5.258, 9.627], [4.083, 9.208, 5.894], [4.09, 5.151, 10.166], [1.012, 5.575, 11.323], [9.804, 0.37, 7.128], [9.718, 7.392, 9.22], [4.896, 7.964, 5.17], [0.142, 5.61, 7.53], [4.504, 1.344, 7.893], [8.057, 0.695, 12.762], [1.552, 3.219, 12.82], [0.369, 1.413, 7.833], [4.37, 0.25, 5.47], [4.038, 5.181, 11.781], [9.456, 5.36, 5.174], [7.381, 9.006, 13.858], [3.315, 7.041, 8.475], [0.76, 8.518, 11.809], [6.53, 10.337, 13.223], [8.207, 6.273, 7.321], [3.06, 4.377, 6.229], [7.349, 2.369, 6.917], [6.429, 8.651, 15.759], [10.018, 5.279, 22.774], [6.522, 8.086, 22.83], [8.47, 10.44, 18.567], [1.272, 9.237, 22.398], [10.02, 0.029, 22.775], [8.269, 3.987, 22.403], [4.29, 3.626, 12.356], [1.27, 7.767, 21.008], [1.269, 5.243, 20.816], [3.019, 5.28, 22.77], [10.044, 4.036, 18.766], [8.3, 1.425, 17.198], [3.02, 1.404, 21.3], [1.127, 1.57, 17.168], [8.272, 9.236, 22.403], [6.517, 2.837, 22.83], [6.519, 1.4, 21.305], [1.27, 3.987, 22.398], [8.268, 2.516, 21.016], [6.508, 3.826, 19.154], [3.021, 6.654, 21.3], [8.216, 5.186, 18.719], [4.778, 10.493, 20.817], [5.033, 8.982, 17.323], [3.021, 8.09, 22.825], [4.776, 5.244, 20.818], [4.77, 3.987, 22.4], [4.753, 3.726, 17.321], [3.05, 6.237, 19.163], [1.326, 10.444, 18.475], [8.271, 7.766, 21.014], [8.584, 6.314, 17.086], [10.156, 4.053, 15.797], [8.269, 5.24, 20.82], [3.181, 7.884, 17.151], [8.285, 5.212, 15.424], [3.094, 2.418, 17.124], [4.773, 7.768, 21.012], [10.018, 1.401, 21.303], [3.039, 5.284, 14.795], [7.929, 3.854, 17.124], [7.802, 9.164, 17.109], [6.548, 6.403, 19.161], [8.269, 10.491, 20.82], [6.458, 2.503, 17.689], [6.52, 5.277, 22.777], [10.028, 1.211, 19.151], [4.568, 6.356, 17.043], [6.683, 6.758, 15.19], [1.268, 10.493, 20.816], [9.942, 2.719, 17.296], [10.023, 8.089, 22.826], [4.61, 10.371, 18.693], [4.774, 9.237, 22.401], [1.268, 2.516, 21.009], [1.176, 5.421, 18.74], [4.847, 1.222, 17.206], [6.539, 0.898, 19.112], [9.98, 6.522, 19.217], [6.522, 6.651, 21.304], [4.771, 2.518, 21.011], [10.019, 6.652, 21.302], [6.521, 0.027, 22.779], [3.022, 0.03, 22.769], [1.976, 4.106, 17.457], [3.018, 2.84, 22.824], [2.962, 9.12, 18.893], [4.921, 5.295, 18.674], [3.026, 1.262, 19.039], [10.02, 2.839, 22.827], [10.178, 9.31, 18.36], [7.145, 2.911, 13.149], [10.348, 4.496, 11.442], [4.897, 2.069, 10.348], [3.094, 10.24, 14.539], [2.972, 3.553, 13.97], [5.567, 10.282, 14.612], [9.879, 7.638, 17.519], [9.286, 6.175, 14.074], [6.756, 4.138, 14.608], [3.107, 6.987, 13.603], [1.254, 6.756, 17.097], [2.112, 9.681, 16.634], [1.338, 5.151, 15.782], [7.99, 7.153, 12.57], [5.08, 5.539, 15.229], [3.703, 8.079, 15.149], [3.104, 2.096, 15.212]]}, "structure_after_r2SCAN": {"cell_angstrom": [10.5, 10.5, 28.0], "elements": "Si Si Si O O O O O Si O O O O O O O O O Si O Si O O O Si O O O O O Si O Si O O Si Si O Si Si Si O O O Si O O O Si O O Si O Si Si O O O O O O O O Si O O O Si Si O Si Si Hf O O Hf Hf O Hf O O O O O O Hf O Hf O Hf Hf O O Hf Hf O O O O Hf O O Hf O O O O Hf Hf Hf O Hf O O O O O Hf O O O O O Hf O Hf Hf O Hf O O O Hf O Hf O O O O O Hf O O O Mg O O La Mg O Mg O O Mg O O Mg La Mg O O", "tags": "10100011001001011011010010101011010110001111011001101101000110010101100012212221222112122222121212221112112111221111212111212122111122222121112111111111111111111", "positions_angstrom": [[6.424, 9.232, 10.444], [5.356, 6.507, 5.789], [5.617, 1.454, 9.056], [4.18, 5.397, 5.628], [1.628, 4.806, 5.556], [1.114, 8.47, 7.723], [6.27, 0.061, 9.508], [5.634, 1.664, 12.834], [8.049, 5.33, 6.001], [6.78, 2.412, 8.454], [0.38, 1.526, 12.549], [6.089, 2.103, 5.937], [2.906, 4.525, 7.852], [3.077, 1.718, 12.197], [0.042, 10.028, 5.924], [7.987, 3.628, 11.69], [5.249, 6.46, 12.375], [6.75, 5.894, 5.195], [3.0, 5.572, 9.038], [7.886, 8.696, 10.713], [1.043, 8.726, 6.131], [5.46, 8.112, 9.719], [2.514, 9.02, 5.571], [9.442, 9.755, 8.257], [0.099, 1.786, 9.437], [4.476, 9.098, 7.475], [5.94, 9.715, 11.966], [7.927, 3.803, 6.509], [2.478, 8.9, 12.557], [8.487, 1.21, 6.706], [9.052, 4.134, 10.632], [1.494, 2.059, 10.22], [0.017, 8.71, 8.881], [0.702, 7.08, 11.753], [3.513, 2.834, 5.915], [1.592, 2.31, 11.796], [9.748, 0.444, 11.989], [0.571, 7.324, 5.47], [4.574, 1.642, 6.288], [4.758, 7.742, 8.309], [4.598, 2.319, 11.841], [9.739, 0.744, 10.397], [10.297, 9.451, 12.359], [2.804, 5.885, 12.02], [0.358, 5.767, 5.909], [9.739, 3.12, 9.57], [0.978, 9.117, 10.153], [5.62, 6.753, 7.371], [9.351, 6.058, 8.435], [1.605, 5.437, 9.832], [8.536, 5.247, 9.583], [4.083, 9.208, 5.894], [4.29, 5.209, 9.987], [1.239, 5.475, 11.425], [9.804, 0.37, 7.128], [9.756, 7.366, 9.268], [4.896, 7.964, 5.17], [0.142, 5.61, 7.53], [4.504, 1.344, 7.893], [8.246, 0.682, 12.705], [1.646, 3.852, 12.249], [0.369, 1.413, 7.833], [4.37, 0.25, 5.47], [4.345, 5.44, 11.583], [9.456, 5.36, 5.174], [7.786, 8.727, 13.701], [3.315, 7.041, 8.475], [1.144, 8.657, 11.719], [7.021, 10.061, 13.178], [8.207, 6.273, 7.321], [3.06, 4.377, 6.229], [7.349, 2.369, 6.917], [6.654, 8.477, 15.634], [10.44, 5.746, 22.323], [6.944, 8.553, 22.378], [8.805, 10.811, 18.065], [1.694, 9.704, 21.947], [10.442, 0.496, 22.324], [8.691, 4.454, 21.952], [4.476, 3.918, 12.25], [1.692, 8.234, 20.556], [1.69, 5.71, 20.365], [3.441, 5.747, 22.318], [10.518, 4.468, 18.388], [8.749, 1.704, 16.664], [3.442, 1.871, 20.848], [1.587, 1.896, 16.771], [8.694, 9.703, 21.951], [6.939, 3.304, 22.379], [6.941, 1.867, 20.854], [1.692, 4.454, 21.946], [8.69, 2.983, 20.565], [6.85, 4.262, 18.503], [3.443, 7.12, 20.848], [8.669, 5.526, 18.331], [5.2, 10.96, 20.366], [5.437, 9.364, 17.096], [3.443, 8.557, 22.374], [5.197, 5.711, 20.367], [5.192, 4.454, 21.949], [5.089, 4.264, 16.721], [3.511, 6.715, 18.643], [1.743, 10.825, 18.092], [8.693, 8.233, 20.562], [9.016, 6.564, 16.65], [10.62, 4.195, 15.356], [8.691, 5.707, 20.368], [3.598, 8.317, 16.866], [8.729, 5.296, 15.128], [3.424, 2.898, 16.695], [5.195, 8.235, 20.56], [10.44, 1.868, 20.851], [3.305, 5.702, 14.576], [8.516, 4.131, 16.851], [8.142, 9.282, 16.892], [7.012, 6.832, 18.747], [8.691, 10.958, 20.369], [6.844, 2.937, 16.92], [6.941, 5.744, 22.325], [10.403, 1.629, 18.724], [5.305, 6.933, 16.632], [7.07, 6.532, 14.835], [1.69, 10.96, 20.364], [10.402, 3.01, 16.982], [10.445, 8.556, 22.374], [5.031, 10.885, 18.247], [5.196, 9.704, 21.949], [1.69, 2.983, 20.557], [1.568, 5.894, 18.284], [5.158, 1.659, 16.655], [6.922, 1.347, 18.557], [10.353, 6.978, 18.772], [6.943, 7.118, 20.852], [5.193, 2.985, 20.559], [10.441, 7.119, 20.85], [6.942, 0.494, 22.327], [3.443, 0.497, 22.317], [2.314, 4.551, 17.043], [3.44, 3.306, 22.372], [3.35, 9.565, 18.562], [5.406, 5.738, 18.238], [3.441, 1.743, 18.621], [10.442, 3.306, 22.376], [10.591, 9.759, 17.859], [7.307, 2.654, 13.195], [10.169, 4.93, 11.495], [4.884, 2.187, 10.284], [3.864, 10.709, 14.292], [3.028, 4.05, 13.638], [6.271, 10.39, 14.586], [10.076, 8.094, 17.084], [9.927, 6.408, 14.027], [7.127, 3.809, 14.765], [3.632, 7.346, 13.367], [1.633, 7.228, 16.69], [2.667, 10.05, 16.252], [1.436, 5.724, 15.302], [8.596, 7.098, 12.244], [5.389, 5.475, 15.089], [4.381, 8.455, 14.851], [3.368, 2.567, 14.794]]}, "run_times": ["melt and quench of 2 cells with the learned potential PET-MAD, 64 runs (161 atoms): 1,964 to 5,217 s each on 4 vCPUs (AMD EPYC, Intel Xeon).", "r²SCAN relaxation, 127 runs (161 atoms): 102 to 968 s each on 16 vCPUs (AMD EPYC, Intel Xeon).", "HSE06 single point, 4 runs (161 atoms): 380 to 702 s each on 16 vCPUs (AMD EPYC, Intel Xeon)."]}